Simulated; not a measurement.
{"formula": "BaTi8O16", "space_group": "P-1", "property": "band gap and magnetic moments under pressure", "method": {"name": "r²SCAN+U (U = 1.4 eV on Ti), from cells of slightly less and more volume with the shape and atoms relaxed, at 0 K", "program": "dft", "known_error": "In our tests of r²SCAN on nine mostly stiff crystals without moments, the gap's dE/d ln V was on average 1.0 eV from the measured one and its dE/dP 7 meV per GPa, though a soft crystal's error per GPa can be many times that, and those tests say nothing of a magnet's slopes."}, "notes": ["The remaining notes are on the crystal's structure and ground state.", "r²SCAN+U can choose the wrong magnetic order, or give one to a crystal that really has none.", "A U can give moments to a compound with one d electron that really has none, as it does the metal SrVO₃, and VO₂, whose ions really pair."], "structure": {"cell": {"a": 5.961, "b": 7.241, "c": 7.427, "alpha": 89.74, "beta": 78.45, "gamma": 78.26}, "sites": [["Ba", "1a", 0, 0, 0], ["Ti", "2i", 0.0716, 0.5082, 0.1797], ["Ti", "2i", 0.17, 0.808, 0.5109], ["Ti", "2i", 0.3415, 0.1812, 0.4618], ["Ti", "2i", 0.4178, 0.4886, 0.8203], ["O", "2i", 0.0258, 0.2996, 0.6168], ["O", "2i", 0.1482, 0.0382, 0.3587], ["O", "2i", 0.1517, 0.6478, 0.7161], ["O", "2i", 0.1612, 0.3508, 0.9505], ["O", "2i", 0.3135, 0.6408, 0.0531], ["O", "2i", 0.3288, 0.3662, 0.2882], ["O", "2i", 0.3478, 0.9585, 0.6391], ["O", "2i", 0.4812, 0.6964, 0.3904]], "relaxed_in": "r²SCAN+U (U = 1.4 eV on Ti)", "starting_structure": "a calculated one from the Alexandria database"}, "values": {"gap_slope_with_pressure_meV_per_GPa": null, "gap_slope_with_log_volume_eV": null, "least_direct_gap_slope_with_log_volume_eV": null, "log_moment_slope_with_log_volume": null, "hydrostatic_bulk_modulus_GPa": null}, "ground_state": {"method": "r²SCAN+U", "program": "dft", "energy_above_hull_meV_per_atom": 3, "band_gap_eV": 0.61, "magnetic_order": "antiferromagnetic"}, "notes_on_the_results": {"notes": ["Under pressure the cell's shape doesn't follow smoothly, so the numbers that follow may be far off, and don't count as results. With 2% less and more volume (steps of 0.02 in ln V), and the shape and atoms relaxed, in the same magnetic order, the pressure changes by +2.42 and −2.44 GPa, which is a bulk modulus of 122 GPa. Each 1% of volume changes a by 0.26%, b by 0.53% and c by 0.17%, and the angles too. The r²SCAN+U gap changes by −41 meV when squeezed and by +46 meV when stretched, so dE/d ln V is 2.16 eV and dE/dP is −17.8 meV per GPa. The least direct gap is given no slope, since the cell folds the bands of a smaller one. The integral of the spin density's size, which is 0.08 μB per atom, changes by +0.01% when squeezed and by +0.14% when stretched, so d ln m/d ln V is 0.03."]}, "run_times": {"this_property": ["r²SCAN+U relaxation in a fixed cell, 11 runs (50 atoms, 72 k-points, spin-polarised): from 3.2 min (6 steps) to 6.6 min (9 steps) on 16 vCPUs (AMD EPYC), summing to 49 min.", "r²SCAN+U single point with band energies, 3 runs (50 atoms, 72 k-points, bands at 53 k-points, spin-polarised): 85 s to 1.9 min each on 16 vCPUs (AMD EPYC), summing to 4.9 min.", "Together these used 14 vCPU-hours."]}}